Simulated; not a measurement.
{"formula": "Nb2Rh5Ga", "space_group": "Pbam", "property": "Bader charges", "method": {"name": "r²SCAN, with Bader's analysis of the density", "program": "our DFT code", "known_error": "In our tests on over 100 crystals, our DFT code's and VASP's mean charges of an element differed by 0.01 e in the median, and by about 0.3 e at most, in perchlorates, where our DFT code's match a calculation with all the electrons."}, "notes": ["Sites are numbered by element in the order of the structure's list, and are given only where an element's atoms differ by 0.05 e or more.", "A Bader charge is not an oxidation state: in a salt it's usually smaller, and in an alloy it also counts how the atoms share the space.", "Our own script averages the atoms' charges, and gives any maximum of the density on a bond between two like atoms of a non-metal or metalloid to those atoms.", "Electrons between the atoms, as in an electride, count as an atom's unless the density has a maximum there."], "values": {"mean_charges_e": {"Nb": 1.47, "Rh": -0.67, "Ga": 0.43}, "charges_of_unlike_sites_e": {"Rh1": -0.66, "Rh2": -0.72, "Rh3": -0.64}, "mean_basin_volumes_Å3": {"Nb": 12.2, "Rh": 16.1, "Ga": 11.7}}, "structure": {"cell": {"a": 5.454, "b": 10.72, "c": 3.99}, "sites": [["Nb", "4g", 0.1876, 0.1398, 0], ["Rh", "2b", 0, 0, 0.5], ["Rh", "4g", 0.2006, 0.3891, 0], ["Rh", "4h", 0.0605, 0.7453, 0.5], ["Ga", "2d", 0, 0.5, 0.5]], "relaxed_in": "r²SCAN", "starting_structure": "a calculated one from the Alexandria database"}, "ground_state": {"method": "r²SCAN", "program": "our DFT code", "energy_above_hull_meV_per_atom": 0, "magnetic_order": "none"}, "run_times": {"this_property": ["Our DFT code, r²SCAN single point with Bader charges (16 atoms, 378 k-points): 33 s on 16 vCPUs (Intel Xeon)."]}}